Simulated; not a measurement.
{"formula": "Sc7Rh2Te2", "space_group": "Imm2", "property": "plasma frequency and Fermi velocity", "method": {"name": "r²SCAN", "program": "The DFT code and BoltzTraP2 26.3.1", "known_error": "In our tests on 28 metals, its plasma frequencies missed the measured ones by 13% in the median and were mostly too high, most of all in the magnets Fe and FeSn, at 1.7 and 2.6 times the measured."}, "notes": ["BoltzTraP2 interpolated the bands from 405 irreducible k-points. The sums over the Fermi surface are at 300 K, without spin–orbit coupling. The plasma frequency is Drude's, unscreened. All electrons are taken to have one mean free path λ, which isn't calculated. Correlations that make electrons heavier are left out."], "structure": {"cell": {"a": 3.734, "b": 14.591, "c": 8.899}, "sites": [["Sc", "2a", 0, 0, 0], ["Sc", "4d", 0, 0.132, 0.414], ["Sc", "4d", 0, 0.3154, 0.629], ["Sc", "4d", 0, 0.3534, 0.2667], ["Rh", "4d", 0, 0.2366, 0.9375], ["Te", "2a", 0, 0, 0.6633], ["Te", "2b", 0, 0.5, 0.7628]], "relaxed_in": "r²SCAN", "starting_structure": "a calculated one from the Alexandria database"}, "values": {"plasma_frequency_eV": 1.51, "rms_fermi_velocity_1e5_m_per_s": 1.62, "resistivity_times_mean_free_path_1e-16_ohm_m2": 38.0, "lowest_plasma_frequency_eV": 0.98, "highest_plasma_frequency_eV": 2.1, "resistivity_times_mean_free_path_along_best_axis_1e-16_ohm_m2": 21.1, "resistivity_times_mean_free_path_along_worst_axis_1e-16_ohm_m2": 81.6}, "ground_state": {"method": "r²SCAN", "program": "dft", "energy_above_hull_meV_per_atom": 4, "magnetic_order": "none"}, "notes_on_the_results": {"notes": ["The plasma frequency is 2.10 eV along a, 1.19 along c and 0.98 along b, with a root mean square of 1.51. On their own k-mesh, these sums have 0.73 states per eV and atom at the Fermi level.", "The resistivity times λ is 21.1 × 10⁻¹⁶ Ω m² along a, 51.9 along c and 81.6 along b, with a harmonic mean of 38.0."]}, "run_times": {"this_property": ["r²SCAN single point with band energies, 5 runs (11 atoms, 216 k-points): from 15 s (bands at 66 k-points) to 43 s (bands at 405 k-points) on 16 vCPUs (AMD EPYC), summing to 2.5 min.", "BoltzTraP2, band interpolation and Boltzmann transport, 3 runs (11 atoms, 9 bands): from 4 s (66 irreducible k-points) to 5 s (405 irreducible k-points) on 4 vCPUs (AMD EPYC), summing to 13 s.", "Together these used 40 vCPU-minutes."]}}